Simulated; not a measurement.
{"formula": "Pd4Sb", "space_group": "Cmmm", "property": "electric field gradients and quadrupole couplings", "method": {"name": "r²SCAN", "program": "our DFT code", "known_error": "In our tests on 74 crystals, 83 quadrupole couplings of various elements lay typically 10% from the measured ones, and within 25% four times in five, though small ones can be far off."}, "notes": ["The gradients are for atoms at rest. Vzz is the tensor's principal value of largest size. A coupling is the size of eQVzz/h, for the isotope's tabulated quadrupole moment Q (Stone, IAEA, INDC(NDS)-0833, 2021). A site's number counts its element's sites in the structure's order.", "Spin–orbit coupling is left out, which can move the gradients at and beside Sb. In our tests it moved some heavy elements' by next to nothing, and Bi's in Bi₂Se₃ by over half."], "caution": "Some of these results are doubtful; see the notes after them.", "values": {"sites": {"Pd1": {"Vzz_1e21_V_per_m2": 3.48, "asymmetry": 0.88, "isotope": "105Pd", "quadrupole_coupling_size_MHz": 55.5, "highest_NQR_line_MHz": 15.0}, "Pd2": {"Vzz_1e21_V_per_m2": -3.68, "asymmetry": 0.61, "isotope": "105Pd", "quadrupole_coupling_size_MHz": 58.7, "highest_NQR_line_MHz": 16.6}, "Sb": {"Vzz_1e21_V_per_m2": -4.48, "asymmetry": 0.52, "Vzz_axis": "along b", "isotope": "121Sb", "quadrupole_coupling_size_MHz": 58.9, "highest_NQR_line_MHz": 16.9}}}, "structure": {"cell": {"a": 4.058, "b": 10.774, "c": 3.99}, "sites": [["Pd", "4i", 0, 0.3429, 0], ["Pd", "4j", 0, 0.1577, 0.5], ["Sb", "2a", 0, 0, 0]], "relaxed_in": "r²SCAN", "starting_structure": "a calculated one from the Alexandria database"}, "ground_state": {"method": "r²SCAN", "program": "our DFT code", "energy_above_hull_meV_per_atom": 71, "magnetic_order": "none"}, "notes_on_the_results": {"notes": ["By Löwdin's projections, Sb's p orbital along the axis of Vzz holds 1.08 electrons, and the two across it 1.05 each on average. These counts move charge from anions to cations, so they compare only between sites with like neighbours, and to about 0.03 electron. In our tests an imbalance of under 0.2 electron followed the gradient poorly.", "The gradient at Pd1 and Pd2 is what is left of large parts that cancel. In our repeats of gradients over 0.3 × 10²¹ V/m² that passed our other checks, our DFT code's and VASP's sizes differed by over a quarter at 3 of 36 sites of Pd and 12 of 55 of Pt.", "At Pd1 and Pd2, a coarser mesh of k-points may change the gradient by up to a quarter, or by 0.04 × 10²¹ V/m² where it is small.", "Where the asymmetry is near 1, Vzz's sign and axis say little.", "The remaining notes are on the crystal's structure and ground state.", "Another structure of this formula, one built by analogy with a form of LiPd₃Sb, in space group P-1, lies 64 meV per atom below the crystal."]}, "run_times": {"this_property": ["Our DFT code, r²SCAN single point with electric field gradients (5 atoms, 4,500 k-points): 7 s on 16 vCPUs (AMD EPYC).", "Our DFT code, r²SCAN single point with electric field gradients (5 atoms, 2,048 k-points): 35 s on 4 vCPUs (Intel Xeon).", "Our DFT code, r²SCAN single point (5 atoms, 972 k-points): 33 s on 4 vCPUs (Intel Xeon).", "Together these used 6.4 vCPU-minutes."]}}